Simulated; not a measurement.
{"formula": "Bi2NiRhO6", "space_group": "P2_1/c", "property": "magnetic ground state among collinear orders", "method": {"name": "r²SCAN+U (U = 2.4 eV on Ni)", "program": "dft", "known_error": "On oxides and halides with a U in our tests, it told rightly whether a magnet has a net moment or is an antiferromagnet in 158 of 184, missed measured ordered moments by 0.3 μB on average, and gave an order to 10 of 11 that really have none. Its competing phases and elements may have used any of our builds. Put on one zero, their energies agreed within 0.13 meV per atom in nine of ten, but about one magnetic run in fifty ended in another state."}, "notes": ["The moments are spins alone, and a site's is that within a sphere whose radius is about 0.4 of its atom's shortest bond.", "A label such as O2 counts that element's sites, in the structure's order.", "The values with spin–orbit coupling rest on a further run, with no atom moved and the spins started along c. All the others leave it out.", "The polarisation is averaged over about 0.1 eV."], "caution": "Some of these results are doubtful; see the notes after them.", "structure": {"cell": {"a": 5.425, "b": 5.728, "c": 9.529, "beta": 125.43}, "sites": [["Bi", "4e", 0.2285, 0.0614, 0.7371], ["Ni", "2a", 0, 0, 0], ["Rh", "2d", 0.5, 0, 0.5], ["O", "4e", 0.1475, 0.1815, 0.4671], ["O", "4e", 0.246, 0.7121, 0.4398], ["O", "4e", 0.3593, 0.039, 0.2539]], "relaxed_in": "r²SCAN+U (U = 2.4 eV on Ni)", "starting_structure": "a calculated one from the Alexandria database"}, "values": {"magnetic_order": "ferrimagnetic", "kind_of_order_is_decided_in_this_method": true, "net_moment_μB_per_formula_unit": 1.0, "magnetisation_T": 0.097, "site_moments_μB": {"Ni": 1.65, "Rh": -0.29, "O2": -0.1}, "spin_polarisation_at_fermi_level_percent": 75, "whole_band_gap_of_the_insulating_spin_eV": 1.74, "with_spin_orbit": {"sizes_of_spin_moments_μB": {"Ni": 1.65, "Rh": 0.27}, "net_spin_moment_μB_per_formula_unit": 1.04}, "without_it_on_the_same_k_points": {"sizes_of_spin_moments_μB": {"Ni": 1.65, "Rh": 0.29}, "net_spin_moment_μB_per_formula_unit": 1.0}, "list_of_orders": [{"order": "parallel spins on Ni with Rh opposed", "energy_meV_per_magnetic_atom": 0}, {"order": "spins opposed in none of the Ni–Ni pairs at 5.43 Å, half at 5.51 Å and none at 5.73 Å", "energy_meV_per_magnetic_atom": 19.8}, {"order": "spins opposed in none of the Ni–Ni pairs at 5.43 Å, half at 5.51 Å and all at 5.73 Å", "energy_meV_per_magnetic_atom": 26}, {"order": "spins opposed in all of the Ni–Ni pairs at 5.43 Å, half at 5.51 Å and all at 5.73 Å", "energy_meV_per_magnetic_atom": 26}]}, "ground_state": {"method": "r²SCAN+U", "program": "dft", "energy_above_hull_meV_per_atom": 45}, "notes_on_the_results": {"notes": ["By their coarse meshes of k-points, the list's energies can be several meV off.", "The pairs that O bridges at over 140° are Ni–O–Rh at 3.88 Å (145°) and 3.94 Å (146°), all opposed.", "This is the lowest state found from 18 collinear starts. The list's distances and energies, per Ni, are from rougher runs with fewer k-points, on the structure relaxed from parallel spins. An order that turns over less often, as with two layers up and two down, or unevenly, as with one spin in four, lies closer to parallel spins, at +18.1 meV per Ni with the full k-points, but isn't counted as the best other state. The list leaves out further states, from +31 up.", "The electrons with a U may settle in several states, and this is the lowest that a search found in this cell.", "It is a half-metal, with its gap in the minority spin. The polarisation's average reaches an edge of that gap, so the polarisation isn't a half-metal's 100% in the other spin, and the crystal may only be near one.", "The crystal comes out as a metal with its U, which suits insulators: a U favours moments, and an order of charges or orbitals that would open a gap can be missed."]}}